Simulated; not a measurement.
{"formula": "Hf3Sn2S8", "space_group": "C2/m", "property": "relaxed structure and formation energy", "method": {"name": "r²SCAN", "program": "dft", "known_error": "On layered and molecular crystals in our tests, it missed measured formation enthalpies by 0.09 eV per atom on average, and without dispersion forces made volumes 4% too large. Its competing phases and elements may have used any of our builds. Put on one zero, their energies agreed within 0.13 meV per atom in nine of ten, but about one magnetic run in fifty ended in another state."}, "notes": ["The values with spin–orbit coupling rest on a further run, with no atom moved. All the others leave it out.", "The hull is built from a list of measured and predicted phases of these elements, in the same method. Most of those were relaxed by a learned potential and then loosely by DFT, which in a few left the potential's cell as it was.", "In our tests the cohesive energies of 22 transition metals missed by 0.4 eV per atom on average, and a compound carries its elements' errors in proportion.", "A label such as Hf1 counts that element's sites, in the structure's order.", "The formation energy is relative to hcp Hf, grey Sn and orthorhombic S₈.", "Our list of phases has no other structure of this formula, so none was compared."], "structure": {"cell": {"a": 14.277, "b": 7.403, "c": 6.442, "beta": 108.07}, "sites": [["Hf", "2a", 0, 0, 0], ["Hf", "4h", 0, 0.2565, 0.5], ["Sn", "4i", 0.2902, 0, 0.8552], ["S", "4i", 0.1021, 0, 0.3994], ["S", "4i", 0.3886, 0, 0.5552], ["S", "8j", 0.1069, 0.2353, 0.8976]], "relaxed_in": "r²SCAN", "before_relaxation": {"source": "a calculated one from the Alexandria database", "space_group": "C2/m", "cell": {"a": 14.066, "b": 7.429, "c": 6.468, "beta": 107.92}, "sites": [["Hf", "2a", 0, 0, 0], ["Hf", "4h", 0, 0.2597, 0.5], ["Sn", "4i", 0.2711, 0, 0.8449], ["S", "4i", 0.104, 0, 0.3989], ["S", "4i", 0.3877, 0, 0.5568], ["S", "8j", 0.1097, 0.2341, 0.8972]]}}, "values": {"formation_energy_eV_per_atom": -1.346, "energy_above_hull_meV_per_atom": 64, "cohesive_energy_eV_per_atom": 5.13, "band_gap_eV": 0.88, "gap_is_direct": false, "least_direct_gap_eV": 1.18, "density_g_per_cm3": 5.28, "volume_Å3_per_atom": 24.9, "magnetic_order": "none", "formation_energy_with_spin_orbit_eV_per_atom": -1.34, "band_gap_with_spin_orbit_eV": 0.87, "least_direct_gap_with_spin_orbit_eV": 1.17, "dimensions_of_bonding": 2, "is_polar": false, "nearest_neighbours_Å": {"Hf–S": 2.5, "Sn–S": 2.66}, "neighbours": {"Hf1": "6 S at 2.53 Å [HfS₆ octahedron, angles 87 to 93°]", "Hf2": "6 S (2 at 2.50, 2 at 2.55 and 2 at 2.60 Å) [HfS₆ octahedron, angles 85 to 96°]", "Sn": "6 S (3 at 2.66 to 2.72 and 3 at 3.23 to 3.31 Å)", "S1": "3 Hf (1 at 2.53 and 2 at 2.60 Å) and 1 Sn at 3.31 Å", "S2": "2 Hf at 2.50 Å and 1 Sn at 2.72 Å", "S3": "2 Hf at 2.53 and 2.55 Å and 2 Sn at 2.66 and 3.23 Å"}, "shortest_distances_of_other_pairs_Å": {"Hf–Hf": 3.61}, "lowest_mixture_of_other_formulas": [{"formula": "HfSnS3", "space_group": "Pnma", "share_of_atoms": 0.769, "formation_energy_eV_per_atom": -1.292, "structure_is_from": "the Materials Project"}, {"formula": "HfS2", "space_group": "P-3m1", "share_of_atoms": 0.231, "formation_energy_eV_per_atom": -1.804, "structure_is_from": "the Materials Project"}], "energy_above_that_mixture_meV_per_atom": 64}, "notes_on_the_results": {"notes": ["DFT reaches this structure both by itself and after a learned potential has taken the relaxation's first steps. No distortion of lower symmetry was looked for, except any that an order of spins or orbitals brings, so the crystal may be unstable against one.", "Through its 6 S, Hf1 shares edges with 4 Hf and 2 Sn, and corners with 6 Sn. Through its 6 S, Hf2 shares edges with 4 Hf and 2 Sn, and corners with 4 Sn. Through its 6 S, Sn shares edges with 3 Hf and 2 Sn, and corners with 7 Hf.", "The strongest bonds, judged by their lengths, form layers, and the shortest contact between those is Sn–S at 3.23 Å.", "No moments survive from a start with parallel spins.", "The band gap is indirect, from the zone-boundary point k = (1, 0, 0) to Γ. The least direct gap lies at the zone-boundary point k = (1, 0, 0). Here k is in the reciprocal axes of the conventional cell.", "At its size, the gap in r²SCAN is typically 20 to 40% too narrow, by our tests, and can be under half the real one."]}, "run_times": {"relaxation_and_ground_state": ["The learned potential PET-MAD, first guess at the structure, which DFT may not use (13 atoms): 17 s on 4 vCPUs (AMD EPYC).", "r²SCAN single point, 3 runs (13 atoms): from 15 s (48 k-points) to 21 s (32 k-points, spin-polarised) on 4 vCPUs (AMD EPYC), summing to 56 s.", "r²SCAN single point, 2 runs (13 atoms, 192 k-points): 13 to 14 s each on 16 vCPUs (AMD EPYC).", "r²SCAN relaxation, 3 runs (13 atoms): from 6 s (32 k-points, 2 steps) to 16 s (60 k-points, 9 steps) on 16 vCPUs (AMD EPYC), summing to 35 s.", "r²SCAN relaxation (13 atoms, 24 k-points, 8 steps): 30 s on 4 vCPUs (AMD EPYC).", "r²SCAN single point with band energies (13 atoms, 75 k-points, bands at 115 k-points): 16 s on 16 vCPUs (AMD EPYC).", "r²SCAN single point with band energies (13 atoms, 75 k-points, bands at 10 k-points): 20 s on 4 vCPUs (AMD EPYC).", "r²SCAN+SOC single point with band energies (13 atoms, 48 k-points, bands at 12 k-points): 17 s on 16 vCPUs (AMD EPYC).", "Together these used 34 vCPU-minutes."]}}